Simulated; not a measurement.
{"formula": "CoCO3", "space_group": "R-3c", "property": "lattice thermal conductivity", "of": {"temperature_K": 300}, "method": {"name": "the phonons' Boltzmann equation with three-phonon, four-phonon and isotope scattering but none by spins, and wave-like tunnelling between branches, on forces from r²SCAN+U", "program": "The DFT code, phono3py 4.13 and FourPhonon 1.3, with our own scripts for the force constants", "known_error": "In our test of r²SCAN near 300 K on 44 crystals that are bonded in three dimensions, it lay typically 13% above single crystals' measured values and 50% above polycrystals', and one in ten was off by a factor of 2. None of those was a metal or a magnet, or held hydrogen."}, "notes": ["Those differ slightly, which adds to the error of any difference between the runs, and can by itself fail a check.", "The crystal is taken as perfectly ordered, and any mixing of its elements on one kind of site, as in a solid solution, would usually lower the conductivity, and greatly if their masses differ widely.", "The conductivity is a mean over directions, for the perfect lattice as it is at 0 K, whether or not that survives to this temperature.", "The force constants were fitted to the forces in 96 randomly displaced supercells, with Born charges found by perturbation theory with PBEsol+U, on the crystal as relaxed in that, with a U of 3.32 eV on Co.", "The forces are those of the antiferromagnetic state that was calculated, at 0 K. Heat that the spins carry is left out, and so is their scattering of phonons. That scattering would lower the lattice's part, above all where the spins are disordered. In our test at 300 K, MnF₂, MnO and MnTe, and NiO and Fe₂O₃ with a U, came out at 0.7 to 1.4 times their measured conductivities, but Cr₂O₃ at 3.4 times.", "The strongest bonds set the cubic forces' share, which says little of a loosely held atom.", "The carriers' medians are weighted by the heat that each mode carries, and that of the free path needn't be the product of the other two. These medians follow whichever modes still carry the heat, so more scattering can raise them.", "Branches are counted from the lowest at each wavevector.", "The phonons' mesh has 1,089 wavevectors, and a listed mode's share of the heat is that of all its equivalent wavevectors together. The modes nearest Γ also stand for the longer waves that the mesh misses, so their shares, and those of the lowest frequencies, depend on the mesh.", "Tunnelling between branches is in the conductivity, and is left out of the shares of the heat and of the medians.", "The grains' walls are taken to scatter every phonon. The values by axis within one grain have the bulk crystal's tunnelling.", "The heat capacity and the diffusivity too are the vibrations' alone.", "Wavevectors q are in the reciprocal axes of the conventional cell.", "The remaining notes are on the crystal's structure and ground state.", "In our tests on oxides, the gap in r²SCAN with a U missed measured ones by 0.5 eV on average, and was about as often too wide as too narrow.", "r²SCAN+U can choose the wrong magnetic order, or give one to a crystal that really has none."], "structure": {"cell": {"a": 4.673, "c": 14.862}, "sites": [["Co", "6b", 0, 0, 0], ["C", "6a", 0, 0, 0.25], ["O", "18e", 0.275, 0, 0.25]], "relaxed_in": "r²SCAN+U (U = 2.3 eV on Co)", "starting_structure": "a measured one from the Crystallography Open Database"}, "values": {"conductivity_W_per_m_K": 10, "conductivity_by_axis_W_per_m_K": {"a": 10, "b": 10, "c": 11}, "isotopically_pure_conductivity_W_per_m_K": 10, "conductivity_in_100_nm_grains_W_per_m_K": 7.7, "conductivity_by_axis_within_one_100_nm_grain_W_per_m_K": {"a": 7.8, "b": 7.8, "c": 7.6}, "frequency_below_which_heat_is_carried_in_100_nm_grains_cm-1": {"50%": 127, "90%": 249}, "percent_of_heat_by_the_lowest_three_branches_in_100_nm_grains": 66, "lattice_thermal_diffusivity_mm2_per_s": 3.8, "isochoric_heat_capacity_MJ_per_m3_K": 2.72, "heat_carriers": {"median_free_path_nm": 19, "median_speed_km_per_s": 3.5, "median_lifetime_ps": 4.9, "percent_of_heat_capacity_that_carries_half_the_heat": 2.4}, "frequency_below_which_heat_is_carried_cm-1": {"50%": 109, "90%": 233}, "percent_of_heat_by_frequency_cm-1": {"0 to 50": 16, "50 to 100": 28, "100 to 150": 26, "150 to 200": 13, "200 to 250": 9, "250 to 300": 5, "over 300": 3}, "percent_of_heat_by_branch": {"1": 23, "2": 24, "3": 27, "4": 5, "5": 3, "6": 3, "7 to 30": 15}, "modes_that_carry_the_most_heat": [{"branch": 3, "at": "q = (0, 0, 1/3)", "equivalent_wavevectors": 2, "frequency_cm-1": 45, "speed_km_per_s": 5.9, "lifetime_ps": 74, "percent_of_heat": 4.1}, {"branch": 3, "at": "q = (1/11, 0, 0)", "equivalent_wavevectors": 6, "frequency_cm-1": 60, "speed_km_per_s": 7.8, "lifetime_ps": 15, "percent_of_heat": 3.8}, {"branch": 2, "at": "q = (1/11, 0, 0)", "equivalent_wavevectors": 6, "frequency_cm-1": 33, "speed_km_per_s": 4.5, "lifetime_ps": 38, "percent_of_heat": 3.1}, {"branch": 3, "at": "q = (0, 1/11, 1/3)", "equivalent_wavevectors": 6, "frequency_cm-1": 70, "speed_km_per_s": 6.6, "lifetime_ps": 14, "percent_of_heat": 2.2}, {"branch": 2, "at": "q = (1/11, 0, 1/3)", "equivalent_wavevectors": 6, "frequency_cm-1": 38, "speed_km_per_s": 3.6, "lifetime_ps": 45, "percent_of_heat": 2.2}, {"branch": 1, "at": "q = (1/11, 0, 1/3)", "equivalent_wavevectors": 6, "frequency_cm-1": 36, "speed_km_per_s": 3.6, "lifetime_ps": 36, "percent_of_heat": 1.8}, {"branch": 1, "at": "q = (0, 1/11, 1/3)", "equivalent_wavevectors": 6, "frequency_cm-1": 40, "speed_km_per_s": 3.8, "lifetime_ps": 31, "percent_of_heat": 1.7}, {"branch": 1, "at": "q = (1/11, 0, 0)", "equivalent_wavevectors": 6, "frequency_cm-1": 26, "speed_km_per_s": 3.6, "lifetime_ps": 26, "percent_of_heat": 1.4}], "heat_capacity_weighted_anharmonic_linewidth_percent_of_frequency": 1.2, "cubic_forces_at_classical_thermal_displacements_percent_of_harmonic": 12, "four_phonon_percent_of_heat_carrying_phonons_scattering": 7, "tunnelling_percent_of_conductivity": 3}, "ground_state": {"method": "r²SCAN+U", "program": "dft", "energy_above_hull_meV_per_atom": 0, "magnetic_order": "antiferromagnetic"}, "notes_on_the_results": {"notes": ["The conductivity would be 9% higher without four-phonon scattering, and 1% higher in the relaxation-time approximation.", "Our own correction for the longest sound waves, which phono3py's mesh samples poorly, gives 10% of the conductivity.", "Tunnelling isn't calculated again for the mean values without four-phonon scattering, with one isotope of each element and in grains, but is held at 0.28 W/(m K).", "By the fitted force constants, the lowest optical mode at Γ is 178 cm⁻¹, moving the atoms mostly along c, with 52% of its kinetic energy on O and 41% on Co; and the lowest mode of the waves that double the cell, at q = (0, 0, 3/2), is 118 cm⁻¹, moving the atoms mostly perpendicular to c, with 50% of its kinetic energy on Co and 40% on O.", "A separate calculation of its harmonic spectrum, by frozen waves, found no imaginary mode at its own wavevectors."]}, "run_times": {"this_property": ["Drawing of randomly displaced supercells: 1 s on 4 vCPUs (Intel Xeon).", "r²SCAN+U single point, 89 runs (spin-polarised): from 11 s (30 atoms, 18 k-points) to 3.1 min (50 atoms, 9 k-points) on 16 vCPUs (AMD EPYC), summing to 40 min.", "r²SCAN+U single point, 10 runs (30 atoms, spin-polarised): from 29 s (9 k-points) to 42 s (12 k-points) on 4 vCPUs (AMD EPYC), summing to 6.2 min.", "r²SCAN+U single point (40 atoms, 12 k-points, spin-polarised): 5.2 min on 16 vCPUs (AMD EPYC).", "PBEsol+U single point, 5 runs (10 atoms, spin-polarised): from 6 s (100 k-points) to 15 s (448 k-points) on 4 vCPUs (AMD EPYC), summing to 41 s.", "PBEsol+U search for the lowest filling of the orbitals, 2 runs (10 atoms, 25 k-points, spin-polarised, light settings): 3 to 7 s each on 4 vCPUs (AMD EPYC).", "PBEsol+U relaxation (10 atoms, 100 k-points, spin-polarised, 6 steps): 8 s on 4 vCPUs (AMD EPYC).", "PBEsol+U single point with band energies (10 atoms, 448 k-points, bands at 139 k-points, spin-polarised): 13 s on 16 vCPUs (AMD EPYC).", "PBEsol+U single point with band energies (10 atoms, 448 k-points, bands at 51 k-points, spin-polarised): 14 s on 4 vCPUs (AMD EPYC).", "PBEsol+U DFPT permittivity and Born charges with their ground state (10 atoms, 196 k-points, 256-point k-mesh for the field's response in a reduced basis, 840-point k-mesh for the sum of the electric susceptibility, spin-polarised): 1.9 min on 16 vCPUs (AMD EPYC).", "phono3py and FourPhonon, phonon Boltzmann transport with three-phonon scattering and randomly sampled four-phonon processes, after a fit of force constants to given forces (10 atoms, 1,089 three-phonon q-points): 4.3 min on 16 vCPUs (AMD EPYC).", "Together these used 14 vCPU-hours."]}}